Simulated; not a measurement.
{"formula": "RbCl", "space_group": "Fm-3m", "property": "a first look at the phonon spectrum and its stability", "method": {"name": "harmonic phonons in a learned potential, starting from the crystal as relaxed in r²SCAN+rVV10", "program": "the learned potential PET-OMAD", "settings": {"potential": "PET-OMAD"}, "run_in": "PET-OMAD", "by_quantity": ["standard entropy: PET-OMAD, harmonic, on a structure that the potential relaxed and DFT didn't, at 298 K", "heat capacity: PET-OMAD, harmonic, at constant volume, on a structure that the potential relaxed and DFT didn't, at 298 K", "highest phonon at Γ without LO–TO splitting: PET-OMAD, harmonic, on a structure that the potential relaxed and DFT didn't"], "in_general": "The potential, and not DFT, relaxes the crystal. Force constants come from moving each atom in a supercell. A potential has no electric fields or spins, so the LO–TO splitting is missing. In PET-MAD, 14 of 217 non-magnetic crystals known at room temperature have imaginary modes, and nine in ten of the stable ones' entropies lie within 8% of measured ones (CRC Handbook; Robie and Hemingway, 1995). The potential gives the forces, and no DFT is run. Our own scripts relax the crystal, and find the force constants and frequencies at the calculated wavevectors. phonopy interpolates, and the scripts sum over its modes."}, "notes": ["Dispersion: every mode's frequency in cm⁻¹ along three lines from Γ, in the reciprocal axes of the conventional cell, up to the wave that doubles the primitive cell. A point with * is interpolated."], "values": {"has_no_imaginary_phonon_by_a_learned_potential": true, "lowest_optical_phonon_at_Γ_(negative_if_imaginary)_by_a_learned_potential_in_cm⁻¹": 111, "highest_phonon_at_Γ_without_the_LO_shift_by_a_learned_potential_in_cm⁻¹": 111, "lowest_phonon_among_the_waves_that_double_the_cell_(negative_if_imaginary)_by_a_learned_potential_in_cm⁻¹": 42, "most_imaginary_phonon_(negative_or_0_if_there_is_none)_by_a_learned_potential_in_cm⁻¹": 0, "top_of_the_phonon_spectrum_by_a_learned_potential_in_cm⁻¹": 161, "mean_phonon_frequency_by_a_learned_potential_in_cm⁻¹": 89, "ratio_of_the_lowest_phonon_gap's_upper_edge_to_its_lower_(1_if_there_is_no_gap)_by_a_learned_potential": 1, "zero-point_energy_by_a_learned_potential_in_meV_per_atom": 16.6, "vibrational_entropy_at_298_K_by_a_learned_potential_in_J/(K·mol_of_atoms)": 48.2, "harmonic_heat_capacity_at_298_K_by_a_learned_potential_in_J/(K·mol_of_atoms)": 24.5}, "structure": {"cell": {"a": 6.547}, "sites": [["Rb", "4a", 0, 0, 0], ["Cl", "4b", 0.5, 0.5, 0.5]], "relaxed_in": "r²SCAN+rVV10", "starting_structure": "a measured one from the Crystallography Open Database"}, "notes_on_the_results": {"notes": ["Harmonic phonons in the learned potential PET-OMAD, which learned PBEsol, from moving each atom in a supercell at least 22 Å across. The potential itself relaxed the crystal, to 35.08 Å³ per atom, and every value here is for that structure, which DFT didn't relax. The potential has no electric fields, so a polar insulator's LO–TO splitting is missing, and the top of its spectrum may be too low.", "Stability: no mode is imaginary at the wavevectors that were calculated, and the interpolation finds none between them, though it can miss a weak instability to a uniform strain.", "At Γ the optical modes are at 111 (×3) cm⁻¹. The whole spectrum's top is 161 cm⁻¹.", "On the zone's boundary, where a wave doubles the cell, the lowest mode at each point is 42 cm⁻¹ at X and 63 cm⁻¹ at L. The softest has 75% of its kinetic energy on Rb and 25% on Cl, and moves the atoms mostly across the wavevector. Rb moves furthest.", "The spectrum has no gap wider than 6 cm⁻¹.", "The mean frequency is 89 cm⁻¹. By element it is 69 for Rb and 109 for Cl. At 298 K the root-mean-square displacement along one axis is 0.165 Å for Rb and 0.166 Å for Cl.", "The zero-point energy is 16.6 meV per atom, and the vibrational free energy, with it, is −70 meV per atom at 298 K, −251 at 600 K and −551 at 1000 K. At 298 K the entropy is 48.2 and the heat capacity at constant volume 24.5 J/(K·mol of atoms), which is 98% of 3R. These leave out anharmonicity, thermal expansion and any part of the electrons or spins.", "Along (ζ, 0, 0), ζ = 0: 0 (×3), 111 (×3); ζ = 1/4*: 21 (×2), 42, 113 (×2), 142; ζ = 1/2: 30 (×2), 75, 112 (×2), 142; ζ = 3/4*: 39 (×2), 83, 113 (×2), 124; ζ = 1: 42 (×2), 75, 114 (×2), 120.", "Along (ζ, ζ, 0), ζ = 0: as above; ζ = 1/4: 25, 40, 52, 108, 112, 159; ζ = 1/2: 49, 63, 84, 103, 114, 136; ζ = 3/4: 54, 68, 70, 109, 118, 120; ζ = 1: 42 (×2), 75, 114 (×2), 120.", "Along (ζ, ζ, ζ), ζ = 0: as above; ζ = 1/8*: 24 (×2), 31, 111 (×2), 142; ζ = 1/4*: 43 (×2), 58, 109 (×2), 161; ζ = 3/8*: 57 (×2), 86, 105 (×2), 146; ζ = 1/2: 63 (×2), 98, 103 (×2), 139."]}, "run_times": {"this_calculation": ["The learned potential PET-OMAD, relaxation, and finite-displacement phonons in a supercell (256 atoms, 12 displacements): 20 s on 4 vCPUs (AMD EPYC).", "phonopy, phonon spectrum and thermal properties from given force constants (2 atoms): 2 s on 4 vCPUs (AMD EPYC).", "phonopy, phonon dispersion from given force constants (2 atoms): 2 s on 4 vCPUs (AMD EPYC).", "Together these used 96 vCPU-seconds."]}}